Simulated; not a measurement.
{"formula": "Mn2Al3", "space_group": "I4/mmm", "property": "altermagnetism and spin splitting", "method": {"name": "r²SCAN", "program": "dft", "known_error": "Its classing of a given order agreed with a second analysis for all 137 antiferromagnets in our tests, so it is as sure as the calculated order and structure."}, "notes": ["These values belong to the calculated collinear order, which may well not be the real one, and another order would have others.", "The remaining notes are on the crystal's structure and ground state.", "r²SCAN can give a metal moments that are too large, or that the real one lacks, and can choose the wrong order.", "r²SCAN's large moments on Mn made several metals' volumes over 5% too large in our tests."], "caution": "The crystal's structure or ground state is in some doubt; see the notes after the results.", "structure": {"cell": {"a": 2.774, "c": 18.455}, "sites": [["Mn", "4e", 0, 0, 0.4026], ["Al", "2a", 0, 0, 0], ["Al", "4e", 0, 0, 0.1927]], "relaxed_in": "r²SCAN", "starting_structure": "a calculated one from the Alexandria database"}, "values": {"is_altermagnet": false, "largest_spin_moment_within_a_sphere_μB": 3.07}, "ground_state": {"method": "r²SCAN", "program": "dft", "energy_above_hull_meV_per_atom": 35, "magnetic_order": "antiferromagnetic"}, "notes_on_the_results": {"notes": ["In the calculated order, spins are parallel out to 2.77 Å, and opposed in all of the Mn–Mn pairs at 3.60 Å and in none at 3.92 Å. The real crystal's pattern can be another.", "It isn't an altermagnet, since a translation takes one spin's atoms to the other's, which makes the two spins' bands the same at every k-point. None of the orders that were searched is one.", "The remaining notes are on the crystal's structure and ground state.", "The crystal's relaxation moved far from the starting structure."]}}